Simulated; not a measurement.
{"formula": "Li2PdF6", "space_group": "P4_2/mnm", "property": "spin–orbit splittings at the band edges", "method": {"name": "r²SCAN with spin–orbit coupling", "program": "dft", "known_error": "In our tests on 11 semiconductors with no atom heavier than tellurium, r²SCAN's split-off energies were typically 5% under the measured ones (in Carrier and Wei, arXiv:cond-mat/0403409), while its gaps are usually too narrow, and its spin splittings have had only one test against measurement (Sakano et al., arXiv:1205.3005)."}, "notes": ["The bands, and so the gap, were made self-consistent with spin–orbit coupling, with no atom moved.", "The crystal has an inversion, which with time reversal keeps every level twofold, so no band's spins are split.", "The remaining notes are on the crystal's structure and ground state.", "In our tests on compounds of Rh, Ir, Pd, Pt or Au with oxygen or a halogen, the gap in r²SCAN was typically 30 to 50% narrower than HSE06's, which may itself be too wide."], "values": {"r²SCAN_gap_without_the_coupling_eV": 2.49, "r²SCAN_gap_with_the_coupling_eV": 2.48, "valence_top_at": "A", "conduction_bottom_at": "M", "valence_spin_splitting_meV": 0, "valence_spin_splitting_coefficient_α_eV_Å": 0, "conduction_spin_splitting_meV": 0, "conduction_spin_splitting_coefficient_α_eV_Å": 0}, "structure": {"cell": {"a": 4.614, "c": 9.011}, "sites": [["Li", "4e", 0, 0, 0.3363], ["Pd", "2a", 0, 0, 0], ["F", "4f", 0.2939, 0.2939, 0], ["F", "8j", 0.3064, 0.3064, 0.3397]], "relaxed_in": "r²SCAN", "starting_structure": "a calculated one from the Materials Project"}, "ground_state": {"method": "r²SCAN", "program": "dft", "energy_above_hull_meV_per_atom": 0, "magnetic_order": "none"}, "notes_on_the_results": {"notes": ["Without the coupling, neither edge is a threefold level that lies clear of the other bands, so no split-off energy is given."]}, "run_times": {"this_property": ["r²SCAN+SOC single point with band energies (18 atoms, 75 k-points, with a search for the band edges over many further k-points): 14 s on 16 vCPUs (AMD EPYC)."]}}